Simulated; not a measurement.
{"formula": "Ca2PdSn8", "space_group": "P4/mmm", "property": "Bader charges", "method": {"name": "r²SCAN, with Bader's analysis of the density", "program": "our DFT code", "known_error": "In our tests on over 100 crystals, our DFT code's and VASP's mean charges of an element differed by 0.01 e in the median, and by about 0.3 e at most, in perchlorates, where our DFT code's match a calculation with all the electrons."}, "notes": ["Sites are numbered by element in the order of the structure's list, and are given only where an element's atoms differ by 0.05 e or more.", "A Bader charge is not an oxidation state: in a salt it's usually smaller, and in an alloy it also counts how the atoms share the space.", "Our own script averages the atoms' charges, and gives any maximum of the density on a bond between two like atoms of a non-metal or metalloid to those atoms.", "Electrons between the atoms, as in an electride, count as an atom's unless the density has a maximum there.", "The values leave out spin–orbit coupling.", "The remaining notes are on the crystal's structure and ground state.", "r²SCAN puts grey tin, the reference for Sn, about 0.1 eV per atom too far below white tin, the metal (against the real difference in Mehl et al., arXiv:2010.07168). So a metal's formation energy can be about 0.1 eV too high for each Sn atom, as our fit to measured intermetallics also finds, with a wide scatter. That changes its energy above the hull only where elemental Sn is a competing phase."], "values": {"mean_charges_e": {"Ca": 1.34, "Pd": -0.71, "Sn": -0.25}, "charges_of_unlike_sites_e": {"Sn1": -0.47, "Sn2": -0.4, "Sn3": -0.06}, "mean_basin_volumes_Å3": {"Ca": 14.4, "Pd": 20.7, "Sn": 29.1}}, "structure": {"cell": {"a": 4.757, "c": 12.482}, "sites": [["Ca", "2g", 0, 0, 0.3123], ["Pd", "1a", 0, 0, 0], ["Sn", "2e", 0, 0.5, 0.5], ["Sn", "2h", 0.5, 0.5, 0.3093], ["Sn", "4i", 0, 0.5, 0.124]], "relaxed_in": "r²SCAN", "starting_structure": "a calculated one from the Alexandria database"}, "ground_state": {"method": "r²SCAN", "program": "our DFT code", "energy_above_hull_meV_per_atom": 87, "magnetic_order": "none"}, "run_times": {"this_property": ["Our DFT code, r²SCAN single point with Bader charges (11 atoms, 324 k-points): 28 s on 4 vCPUs (AMD EPYC)."]}}